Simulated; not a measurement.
{"formula": "CuNi2TeO6", "space_group": "P1", "property": "band gap", "method": {"name": "HSE06, without phonons or spin–orbit coupling, but for the values that name the coupling", "program": "dft", "known_error": "In our tests on 44 magnetic insulators of 3d metals, HSE06 missed the measured gap, mostly an edge of absorption, by 0.7 eV on average, and was usually too wide."}, "notes": ["The least direct gap is taken within one spin.", "HSE06's band edges were sought on its k-mesh, at points where the ground state's bands lie at or near their edges, and where its own levels pointed to a narrower gap. So a place that symmetry doesn't fix is usually taken from those bands, and is only rough.", "Excitations within a partly filled d shell can absorb light far below this gap.", "That is with the moments along c, and is only an estimate, since a magnet's band edges may be other states in the two methods.", "Coordinates of k are in the reciprocal axes of the conventional cell.", "The remaining notes are on the crystal's structure and ground state.", "r²SCAN binds monovalent Cu in oxides too weakly against divalent Cu and the metal, by about 0.1 eV for each Cu atom in our test against measurement. So it makes Cu₂O unstable against CuO and Cu, though the real one is stable.", "r²SCAN+U can choose the wrong magnetic order, or give one to a crystal that really has none."], "caution": "The crystal's structure or ground state is in some doubt; see the notes after the results.", "structure": {"cell": {"a": 5.018, "b": 5.156, "c": 5.375, "alpha": 63.18, "beta": 89.52, "gamma": 61.64}, "sites": [["Cu", "1a", 0, 0, 0], ["Ni", "1a", 0.2069, 0.5831, 0.6081], ["Ni", "1a", 0.7246, 0.5607, 0.1343], ["Te", "1a", 0.5148, 0.9733, 0.5324], ["O", "1a", 0.1352, 0.08, 0.3154], ["O", "1a", 0.3012, 0.0914, 0.8074], ["O", "1a", 0.4399, 0.4219, 0.3402], ["O", "1a", 0.5932, 0.5196, 0.794], ["O", "1a", 0.7918, 0.803, 0.3159], ["O", "1a", 0.9039, 0.7929, 0.811]], "relaxed_in": "r²SCAN+U (U = 2.4 eV on Ni)", "starting_structure": "a calculated one from the Alexandria database"}, "values": {"band_gap_eV": 2.95, "gap_type": "indirect", "valence_top_at": "Γ", "conduction_bottom_at": "near k = (0.5, 0.25, 0.5)", "least_direct_gap_eV": 2.99, "least_direct_gap_at": "near k = (0.28, 0.37, 0.52)", "band_gap_with_spin_orbit_eV": 2.95, "sizes_of_the_largest_moments_within_atomic_spheres_μB": {"Ni": 1.7, "Cu": 0.77}}, "ground_state": {"method": "r²SCAN+U", "program": "dft", "energy_above_hull_meV_per_atom": 31, "band_gap_eV": 0.77, "band_gap_with_spin_orbit_eV": 0.76, "magnetic_order": "ferrimagnetic", "kind_of_order_is_decided_in_this_method": false}, "notes_on_the_results": {"notes": ["Both edges belong to the minority spin.", "Spin–orbit coupling doesn't change the gap in r²SCAN+U on this structure, and so is taken not to change HSE06's.", "The remaining notes are on the crystal's structure and ground state.", "The magnetic order is undecided, since the lowest states are too close to rank with confidence.", "The gap depends on the order: in r²SCAN+U and on the same k-points, another state, with opposed spins and no net moment, has a gap that is 0.12 eV wider."]}, "run_times": {"this_property": ["HSE06 single point with band energies (10 atoms, 4×4×4 k-mesh, bands at 5 k-points, spin-polarised): 47 s on 16 vCPUs (AMD EPYC)."]}}